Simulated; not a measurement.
{"formula": "La2Ir4Sb3As", "space_group": "P-4m2", "property": "Mössbauer parameters", "of": {"nucleus": "193Ir"}, "method": {"name": "r²SCAN", "program": "dft", "known_error": "These runs use's own PAW data, which differ from the ground state's."}, "notes": ["Spin–orbit coupling is left out, which can move the gradients at and beside Ir and Sb. In our tests it moved some heavy elements' by next to nothing, and Bi's in Bi₂Se₃ by over half."], "values": {"sites": {"Ir1": {"isomer_shift_mm_per_s": -1.31, "quadrupole_splitting_mm_per_s": -3.29, "Vzz_1e21_V_per_m2": -21.3, "asymmetry": 0, "Vzz_axis": "along c"}, "Ir2": {"isomer_shift_mm_per_s": -1.33, "quadrupole_splitting_mm_per_s": -3.21, "Vzz_1e21_V_per_m2": -20.8, "asymmetry": 0, "Vzz_axis": "along c"}, "Ir3": {"isomer_shift_mm_per_s": -0.02, "quadrupole_splitting_mm_per_s": 1.41, "Vzz_1e21_V_per_m2": 9.12, "asymmetry": 0.08, "Vzz_axis": "at right angles to c"}}, "mean_isomer_shift_mm_per_s": -0.67}, "structure": {"cell": {"a": 4.485, "c": 10.487}, "sites": [["La", "2g", 0, 0.5, 0.2557], ["Ir", "1a", 0, 0, 0], ["Ir", "1b", 0.5, 0.5, 0], ["Ir", "2g", 0, 0.5, 0.6147], ["Sb", "1c", 0.5, 0.5, 0.5], ["Sb", "2g", 0, 0.5, 0.8617], ["As", "1d", 0, 0, 0.5]], "relaxed_in": "r²SCAN", "starting_structure": "a calculated one from the Alexandria database"}, "ground_state": {"method": "r²SCAN", "program": "dft", "energy_above_hull_meV_per_atom": 42, "magnetic_order": "none"}, "notes_on_the_results": {"notes": ["The parameters are for atoms at rest. Velocities are for the γ ray of 73 keV. The splitting has the sign of eQVzz, for the ground level's tabulated quadrupole moment Q of +751 mb (Stone, IAEA, INDC(NDS)-0833, 2021). A site's number counts its element's sites in the structure's order.", "By Löwdin's projections in the DFT code, Ir1's d orbitals hold 8.19 electrons, and dxy + dx²−y² − (dxz + dyz)/2 − dz² is −0.14, with z along the axis of Vzz; Ir2's d orbitals hold 8.19 electrons, and dxy + dx²−y² − (dxz + dyz)/2 − dz² is −0.15, with z along the axis of Vzz; Ir3's d orbitals hold 8.19 electrons, and dxy + dx²−y² − (dxz + dyz)/2 − dz² is +0.10, with z along the axis of Vzz. These counts move charge from anions to cations, so they compare only between sites with like neighbours, and to about 0.03 electron. A positive imbalance makes Vzz more positive, but uneven p orbitals, which aren't counted, often outweigh it.", "The isomer shift is against Ir metal, from the density at the nucleus by a straight line that is fitted to the measured shifts of 7 sites. So few sites make the known error itself unsure, and five of them are complex ions, which we calculated in salts of our own choice."]}, "run_times": {"this_property": ["r²SCAN single point with electric field gradients (10 atoms, 1,960 k-points): 2.2 min on 4 vCPUs (Intel Xeon).", "r²SCAN single point with electric field gradients on a coarser k-mesh as a check (10 atoms, 864 k-points): 1.7 min on 4 vCPUs (Intel Xeon).", "r²SCAN single point (10 atoms, 432 k-points, spin-polarised): 61 s on 16 vCPUs (AMD EPYC).", "Together these used 32 vCPU-minutes."]}}